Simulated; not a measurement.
{"formula": "NbRh2Cu", "space_group": "P4/mmm", "property": "surface energy and work function", "of": {"face": "(0 0 1)", "termination": "half a plane of Rh, with NbCu at 1.77 Å beneath it as cut"}, "method": {"name": "r²SCAN on a slab", "program": "dft", "known_error": "In our r²SCAN tests, work functions were 0.2 eV too low on average and up to 0.7 (37 faces of 16 crystals), and five elements' mean surface energies within 21% of measurement; compounds' are untested."}, "notes": ["The surface stress is rough: in our test on one face of a metal, it went from 0.8 to 1.9 N/m with the mesh and the thickness.", "The cut leaves half of one plane on each side, and a face that ends in a whole plane can have very different values.", "The cut breaks 25.3 Nb–Rh (2.67 Å), 25.3 Rh–Cu (2.67 Å) and 12.7 Rh–Rh (2.81 Å) bonds per nm², for the two new faces together.", "The slab is bare and stoichiometric. A learned potential (PET-OMat) chose its cut and starting positions, from which r²SCAN relaxed it. A reconstruction may have been missed, and no other thickness was tried."], "structure": {"cell": {"a": 3.975, "c": 3.552}, "sites": [["Nb", "1a", 0, 0, 0], ["Rh", "2e", 0, 0.5, 0.5], ["Cu", "1c", 0.5, 0.5, 0]], "relaxed_in": "r²SCAN", "starting_structure": "a calculated one from the Alexandria database", "slab": {"atoms": 32, "thickness_A": 14.2, "surface_cell": {"a": 5.62, "b": 5.62, "gamma": 90.0}}}, "values": {"surface_energy_J_per_m2": 2.71, "work_function_eV": 4.28, "tensile_surface_stress_averaged_over_directions_N_per_m": 2.5, "outer_atoms_move_out_from_slab_middle_A": {"Rh": -0.16}}, "ground_state": {"method": "r²SCAN", "program": "dft", "energy_above_hull_meV_per_atom": 0, "magnetic_order": "none"}, "notes_on_the_results": {"notes": ["Another cut of this face gives 2.68 J/m², as the mean of its two sides."]}, "run_times": {"this_property": ["The learned potential PET-OMat, first guess at the structure, which DFT may not use (4 atoms): 9 s on 4 vCPUs (Intel Xeon).", "The learned potential PET-OMat, screening and relaxations of candidate slabs, 3 runs (at most 112 atoms): from 20 s (1 face) to 83 s (13 faces) on 16 vCPUs (AMD EPYC), summing to 2.2 min.", "r²SCAN relaxation in a fixed cell, 4 runs (cell with vacuum): from 17 s (16 atoms, 100 k-points, 5 steps) to 30 s (28 atoms, 49 k-points, 4 steps) on 16 vCPUs (AMD EPYC), summing to 84 s.", "r²SCAN single point, 3 runs (cell with vacuum): from 19 s (16 atoms, 224 k-points) to 37 s (28 atoms, 121 k-points) on 16 vCPUs (AMD EPYC), summing to 86 s.", "r²SCAN single point, 5 runs: from 18 s (4 atoms, 3,724 k-points) to 64 s (16 atoms, 196 k-points, cell with vacuum) on 4 vCPUs (Intel Xeon), summing to 3.0 min.", "Together these used 94 vCPU-minutes.", "These runs were for 4 cuts of its faces together."]}}